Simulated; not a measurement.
{"formula": "LaNiSn", "space_group": "Pnma", "property": "orbital make-up of the electronic states", "method": {"name": "r²SCAN, with Löwdin's projections of the states", "program": "our DFT code", "known_error": "In our tests on 61 crystals, our DFT code and VASP agreed within 0.05 eV on a centre and 1 point on a share nine times in ten, but another choice of orbitals often changes a share by 10 to 60% of itself, and typically moves a centre by 0.1 eV, or by 0.3 for an early metal's d and 0.7 for a metal's p."}, "notes": ["Our DFT code projects the states on free atoms' orbitals, made orthogonal by Löwdin's method, and our own script averages over energy, so counts and shares are approximate.", "A shell's centre is the mean energy of the middle 80% of its filled states, over all its element's atoms, and its marks are the means around their 10% and 90% points. Its count includes its share of the bonds, so a formally empty shell has one too.", "Energies are from the Fermi level, and states are counted down to −12 eV, or −17 for La 5d, Sn 5s and Sn 5p. A shell may have gaps between its marks, so its centre is a mean and needn't be a level. Weight in a distant band can pull a mark far out, and the centre too.", "Densities of states are of both spins, and are converged to about 5%, except beside narrow peaks and in dips. Those at the Fermi level are averaged over about 0.1 eV, so beside a steep edge they take in its tail.", "The rest of the states lies in shells that aren't named, such as most elements' outer s, or in no orbital, as between the atoms. Most metals' empty p shells aren't projected on, so their neighbours' counts and shares take in part of that weight.", "The d shell of La is wide enough to take in part of the neighbours' states, so its weight in the filled states and at the Fermi level can be too high.", "The f shell of La is empty in the free atom, so its count is mixed in from other states, and its weight in the filled states and at the Fermi level depends much on the projection.", "These states are calculated without spin–orbit coupling, which would split Sn 5p."], "values": {"filled_shells": {"La 5d": {"electrons_per_atom": 2.3, "centre_eV": -2.22, "lower_mark_eV": -6.3, "upper_mark_eV": -0.4}, "La 4f": {"electrons_per_atom": 0.2, "centre_eV": -1.46, "lower_mark_eV": -3.7, "upper_mark_eV": -0.2}, "Ni 3d": {"electrons_per_atom": 8.9, "centre_eV": -1.6, "lower_mark_eV": -2.5, "upper_mark_eV": -0.8}, "Sn 5s": {"electrons_per_atom": 1.3, "centre_eV": -7.56, "lower_mark_eV": -8.3, "upper_mark_eV": -5.0}, "Sn 5p": {"electrons_per_atom": 2.9, "centre_eV": -2.39, "lower_mark_eV": -4.1, "upper_mark_eV": -0.5}}, "states_at_the_fermi_level_per_eV_per_atom": 0.68, "mean_states_per_eV_per_atom_in_ranges_from_the_fermi_level": {"−1.5 to 0 eV": 1.29, "−0.3 to 0 eV": 0.78, "0 to 0.3 eV": 0.6, "0 to 1.5 eV": 0.58}, "shares_at_the_fermi_level_percent": {"Ni 3d": 34, "La 5d": 28, "Sn 5p": 27, "La 4f": 4, "Sn 5s": 1, "the rest": 6}, "states_at_the_fermi_level_per_eV_per_atom_of_its_element": {"La 5d": 0.57, "La 4f": 0.083, "Ni 3d": 0.69, "Sn 5s": 0.024, "Sn 5p": 0.55}}, "structure": {"cell": {"a": 7.856, "b": 4.747, "c": 7.216}, "sites": [["La", "4c", 0.0355, 0.25, 0.1859], ["Ni", "4c", 0.3293, 0.25, 0.9262], ["Sn", "4c", 0.1782, 0.25, 0.6045]], "relaxed_in": "r²SCAN", "starting_structure": "a calculated one from the Materials Project"}, "ground_state": {"method": "r²SCAN", "program": "our DFT code", "energy_above_hull_meV_per_atom": 3, "magnetic_order": "none"}, "notes_on_the_results": {"notes": ["Within 1.5 eV of the Fermi level the density of states, per eV and atom and averaged over about 0.1 eV, is highest (3.84) at the lower end of that range. Within 1.5 eV of the Fermi level it is lowest (0.21) at +0.80 eV."]}, "run_times": {"this_property": ["Our DFT code, r²SCAN single point with density of states (12 atoms, 200 k-points, 1,134-point k-mesh for the density of states): 33 s on 16 vCPUs (AMD EPYC)."]}}